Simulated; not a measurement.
{"formula": "Ca3Sb2", "space_group": "Pnma", "property": "refractive index and optical absorption", "method": {"name": "r²SCAN+rVV10 by independent particles, moved to HSE06's gap, without excitons, local fields, phonons or spin–orbit coupling", "program": "dft", "known_error": "In our tests on 54 crystals with direct gaps over 1.2 eV, it missed the refractive index measured below the gap by 3% on average, while Abbe numbers were about a quarter too high, and absorption near the edge was often only half the measured."}, "notes": ["If p, d or f levels of Sb form a band edge, spin–orbit coupling mixes them, which can brighten a weak or forbidden transition, though not one that parity forbids.", "The onsets share the error of HSE06's gap. In our tests on 150 semiconductors to which it gave 1 to 4 eV, HSE06 missed the measured gap by 0.3 eV on average, and was up to about 1 eV too narrow in ionic ones.", "Coordinates of k are in the reciprocal axes of the conventional cell.", "The remaining notes are on the crystal's structure and ground state.", "Without spin–orbit coupling, a narrow gap in r²SCAN+rVV10 of a compound of Sb, Te, Hg or Tl can be too wide as well as too narrow.", "With spin–orbit coupling a gap in r²SCAN+rVV10 is usually too narrow, so it needn't be nearer the real one than the gap without."], "structure": {"cell": {"a": 8.032, "b": 4.617, "c": 17.163}, "sites": [["Ca", "4c", 0.016, 0.25, 0.1078], ["Ca", "4c", 0.1412, 0.25, 0.7192], ["Ca", "4c", 0.3643, 0.25, 0.9371], ["Sb", "4c", 0.1516, 0.25, 0.3011], ["Sb", "4c", 0.2673, 0.25, 0.5458]], "relaxed_in": "r²SCAN+rVV10", "starting_structure": "a guess, made by putting other elements into another crystal's structure, and relaxing or resizing it with learned potentials"}, "values": {"refractive_index_at_long_wavelengths": 3.01, "electronic_permittivity": 9.08, "refractive_index_at_589_nm": 3.94, "refractive_index_at_589_nm_by_polarisation": {"along a": 4.03, "along b": 3.64, "along c": 4.15}, "birefringence_at_long_wavelengths": 0.054, "birefringence_at_589_nm": 0.51, "abbe_number": null, "onset_of_direct_absorption_at_1_per_μm_eV": 1.72, "onset_above_band_gap_eV": 0.5, "onset_of_direct_absorption_at_10_per_μm_eV": 1.96, "direct_absorption_at_589_nm_per_μm": 19, "efficiency_of_an_ideal_solar_cell_0.5_μm_thick_by_direct_absorption_percent": 19.1}, "ground_state": {"method": "r²SCAN+rVV10", "program": "dft", "energy_above_hull_meV_per_atom": 3, "magnetic_order": "none"}, "notes_on_the_results": {"notes": ["Every transition is moved up by 0.22 eV, which makes the least direct gap 1.43 eV, as in HSE06. The band gap in HSE06 is 1.22 eV, and without phonons nothing is absorbed between the two.", "The transition across r²SCAN+rVV10's least direct gap, at a point near k = (0, 0.45, 0), is forbidden or nearly so: its Kane energy 2|p|²/m is under 0.01 eV. The first transition at that point whose mean Kane energy is 1 eV or more lies 0.93 eV higher.", "The polarisations' onsets lie close together: their spread, from where one reaches 1 per μm to where all do, is 0.05 eV.", "Up to 8 eV, the mean ε₂, smoothed, has a peak of 15 at 3.1 eV.", "Light of 589 nm lies above the direct gap, so the index there is the real part of a complex one, which we haven't tested and which can change fast with the wavelength. The mean index doesn't rise from 656 nm to 486, where it is 3.89 and 3.73, so it has no Abbe number.", "Sunlight (AM1.5G) offers 39.0 mA/cm² above the band gap of 1.22 eV, of which a film 500 nm thick on a mirror, with no reflection at its front, absorbs 22.8 by direct transitions. With only the radiative loss of a perfect absorber with that gap, a film's efficiency would be 19.1%.", "Spin–orbit coupling, which is left out, narrows the band gap by 0.13 eV, but hardly changes the least direct one."]}, "run_times": {"this_property": ["HSE06 single point with band energies (20 atoms, 24 k-points, bands at 5 k-points): 52 s on 32 vCPUs (AMD EPYC).", "r²SCAN+rVV10 single point with independent-particle optics (20 atoms, 24 k-points, 170 empty bands): 7.1 min on 16 vCPUs (AMD EPYC).", "r²SCAN+rVV10 single point with independent-particle optics (20 atoms, 24 k-points, 1 k-point for the optics, 93 empty bands): 79 s on 4 vCPUs (AMD EPYC).", "Together these used 2.4 vCPU-hours."]}}